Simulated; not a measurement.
{"formula": "NiAlF5", "space_group": "Immm", "property": "refractive index and optical absorption", "method": {"name": "r²SCAN+U by independent particles, moved to HSE06's gap, without excitons, local fields, phonons or spin–orbit coupling", "program": "dft", "known_error": "We have no test on magnets, and in our tests on 54 other crystals with direct gaps over 1.2 eV, it missed the refractive index measured below the gap by 3% on average."}, "notes": ["In a magnet one shift for all transitions is crude, and those within an ion's own shell, which colour many such crystals, are missing.", "The onsets share the error of HSE06's gap. In our tests on 44 magnetic insulators of 3d metals, HSE06 missed the measured gap, mostly an edge of absorption, by 0.7 eV on average, and was usually too wide.", "The remaining notes are on the crystal's structure and ground state.", "In our tests on five chlorides and bromides, the gap in r²SCAN with a U was up to 1.5 eV too narrow. We have tested no fluoride, whose gap may be several eV too narrow.", "r²SCAN+U can choose the wrong magnetic order, or give one to a crystal that really has none."], "values": {"refractive_index_at_long_wavelengths": 1.44, "electronic_permittivity": 2.07, "refractive_index_at_589_nm": 1.44, "refractive_index_at_589_nm_by_polarisation": {"along a": 1.46, "along b": 1.43, "along c": 1.44}, "birefringence_at_long_wavelengths": 0.026, "birefringence_at_589_nm": 0.028, "abbe_number": 92, "onset_of_direct_absorption_at_1_per_μm_eV": 6.89, "onset_above_band_gap_eV": 0.95, "onset_of_direct_absorption_at_10_per_μm_eV": 8.29, "direct_absorption_at_589_nm_per_μm": 0, "efficiency_of_an_ideal_solar_cell_0.5_μm_thick_by_direct_absorption_percent": 0.0}, "structure": {"cell": {"a": 3.498, "b": 6.135, "c": 7.398}, "sites": [["Ni", "2a", 0, 0, 0], ["Al", "2c", 0.5, 0.5, 0], ["F", "2d", 0.5, 0, 0.5], ["F", "4h", 0, 0.2984, 0.5], ["F", "4i", 0, 0, 0.259]], "relaxed_in": "r²SCAN+U (U = 2.4 eV on Ni)", "starting_structure": "a calculated one from the Materials Project"}, "ground_state": {"method": "r²SCAN+U", "program": "dft", "energy_above_hull_meV_per_atom": 67, "magnetic_order": "antiferromagnetic"}, "notes_on_the_results": {"notes": ["Every transition is moved up by 1.16 eV, which makes the least direct gap 5.95 eV, as in HSE06. That is also its band gap, to within 0.02 eV.", "The transition across r²SCAN+U's least direct gap is forbidden or nearly so: its Kane energy 2|p|²/m is under 0.01 eV. No transition at that point up to 3.0 eV higher has a mean Kane energy of 1 eV.", "Direct absorption that is under 1 per μm, but can still matter in a thick piece, begins at the least direct gap of 5.95 eV.", "Some polarisation reaches 1 per μm at 6.48 eV, and at 6.91 eV all of them do, a spread of 0.43 eV. By axis, it is first reached at 6.87 eV along a, 6.48 eV along b and 6.91 eV along c. In between, the strongest absorption falls back to 0.64 per μm, at 6.82 eV.", "Up to 13 eV, the mean ε₂, smoothed by 0.1 eV, has peaks of 0.33 at 7.1 eV and 0.82 at 11.0 eV.", "The mean indices, the absorption, its onsets and the efficiency are from n and k averaged over the three principal polarisations, whose permittivities are the eigenvalues of the complex tensor. The electronic permittivity is the mean of those eigenvalues in the static limit, and so needn't be the mean index squared."]}, "run_times": {"this_property": ["HSE06 single point with band energies (14 atoms, 45 k-points, bands at 5 k-points, spin-polarised): 21 s on 16 vCPUs (AMD EPYC).", "r²SCAN+U single point with independent-particle optics (14 atoms, 288 k-points, 144-point k-mesh for the optics, 104 bands, k·p interpolation between the k-points, spin-polarised): 52 s on 16 vCPUs (Intel Xeon).", "r²SCAN+U single point with independent-particle optics (14 atoms, 288 k-points, 1 k-point for the optics, 35 empty bands, spin-polarised): 24 s on 16 vCPUs (AMD EPYC).", "Together these used 26 vCPU-minutes."]}}